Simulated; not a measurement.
{"formula": "Fe2GeO5", "space_group": "Cmcm", "property": "effective masses", "method": {"name": "r²SCAN+U without spin–orbit coupling or phonons, as the bare bands' conductivity masses, averaged over each edge's carriers at 300 K", "program": "The DFT code and BoltzTraP2 26.3.1"}, "notes": ["A carrier's mass is the harmonic mean over directions.", "The distance to the next band is the least at one k-point, among the states within 0.1 eV of the edge.", "The masses are averaged over magnetic domains.", "The moments are held in their order, which a real crystal may have lost at 300 K. Another order, even of nearly the same energy, can halve or double a heavy mass.", "These masses can depend strongly on the U, and with the same U two codes differed by a quarter in one of our tests. Real carriers in such a crystal may hop as small polarons, which are left out.", "The remaining notes are on the crystal's structure and ground state.", "In our tests on oxides, the gap in r²SCAN with a U missed measured ones by 0.5 eV on average, and was about as often too wide as too narrow.", "r²SCAN+U can choose the wrong magnetic order, or give one to a crystal that really has none."], "caution": "Some of these results are doubtful; see the notes after them.", "values": {"electron_mass_mₑ": 9.4, "electron_masses_by_direction_mₑ": {"along c": 8.4, "along b": 9.1, "along a": 11}, "electron_density_of_states_mass_mₑ": 9.5, "effective_density_of_conduction_states_at_300_K_per_cm3": 7.3e+20, "distance_to_the_next_conduction_band_of_its_spin_eV": 0.0, "hole_mass_mₑ": 2.9, "hole_masses_by_direction_mₑ": {"along a": 1.5, "along b": 3.7, "along c": 8.3}, "hole_density_of_states_mass_mₑ": 4.4, "effective_density_of_valence_states_at_300_K_per_cm3": 2.3e+20, "distance_to_the_next_valence_band_of_its_spin_eV": 0.0}, "structure": {"cell": {"a": 3.73, "b": 9.836, "c": 9.661}, "sites": [["Fe", "8f", 0, 0.1373, 0.0688], ["Ge", "4c", 0, 0.8181, 0.25], ["O", "4c", 0, 0.265, 0.25], ["O", "8f", 0, 0.052, 0.6163], ["O", "8f", 0, 0.3065, 0.5921]], "relaxed_in": "r²SCAN+U (U = 2.5 eV on Fe)", "starting_structure": "a calculated one from the Open Quantum Materials Database"}, "ground_state": {"method": "r²SCAN+U", "program": "dft", "energy_above_hull_meV_per_atom": 49, "magnetic_order": "antiferromagnetic"}, "notes_on_the_results": {"notes": ["The magnetic cell is twice as large as the crystal's primitive cell. That folds the bands, so the next band can be the same one, brought from another wavevector."], "on_the_method": {"known_error": "We have no test on magnets or on bands as narrow as its electrons', whose masses depend strongly on the functional and the U, and whose real carriers often hop as small polarons."}}, "run_times": {"this_property": ["r²SCAN+U single point with band energies, 6 runs (32 atoms, 108 k-points, spin-polarised): from 20 s (bands at 2 k-points) to 3.3 min (bands at 320 k-points) on 16 vCPUs (AMD EPYC), summing to 10 min.", "BoltzTraP2, band interpolation and Boltzmann transport (32 atoms, 34 bands, 545 irreducible k-points): 16 s on 4 vCPUs (AMD EPYC).", "Together these used 2.8 vCPU-hours."]}}